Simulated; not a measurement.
{"material": "amorphous SiO₂/largely crystalline HfO₂ with an oxide layer of 50% Ta and 50% Y, at 3.6×10¹⁴ cations/cm²", "family": "thinner and thicker dipole layers between amorphous silica and largely crystalline hafnia", "design": {"dopant": "Y", "codopant": "Ta", "share": 50, "cations": 4}, "added_cations_1e14_per_cm2": {"Ta": 1.81, "Y": 1.81}, "method": "Learned potentials made this structure. NEP89 quenched the two films, and PET-MAD relaxed them, and then, with every mass set to 25 u, melted the middle of the stack at 5000 K, held it at 3200 K for 4.5 ps, cooled it to 1400 K in 9 ps and then to 100 K, and relaxed it. r²SCAN at 500 eV (PAW, Γ point, dipole correction) then relaxed it for up to 12 steps, towards 0.12 eV/Å. Atoms tagged 0 stayed where the potentials put them, and those tagged 2 moved as one body. The undoped stacks' and crystalline oxides' values were calculated beforehand in the DFT code, with the same PAW files. A threshold shift is the vacuum step of a blank, which is the same stack with a layer of HfO₂, less this stack's. The blank's layer has as many cations as this one. What HSE06 adds to the blank is taken from a blank with eight. No cell was tested for whether bonds still join the silica to the hafnia.", "check_against_measurements": "At this dose the method failed its check. With La, Al and Y, mean shifts from the blank were 0.165 V off, where predicting no shift gives 0.166, though the three came out in the measured order. From the stack with no layer, which wasn't the check's zero, they were 0.05 V off. The measured values were interpolated or scaled from other doses, and the other elements and quantities are unchecked at this one. Measured with Ta alone, in other stacks: about +0.1 V from a cap of unknown dose (Sato et al., VLSI Symposium 2008). Measured with Y alone, in other stacks: −0.14 V for 0.1 nm of its oxide, and −0.22 V for 0.7 nm (Zheng et al., IEEE Transactions on Electron Devices, 2022).", "limits": "There is no silicon channel, gate metal or fixed charge, and the layer was put at the interface by hand. The potentials have no explicit long-range electrostatics. PET-MAD's energies favour large dipoles more than r²SCAN's do, so it probably exaggerates differences between layers. The slab's free faces can set its gap. The melt's height is fixed by an assumed volume for each oxide, which the added thickness mostly repeats.", "note": "This is one small glass. Its step scatters from glass to glass by 0.6 to 1.2 V, depending on the layer, so only the mean of many is a prediction. A state's shares are as the DFT code divides it among the atoms, and another division would give other shares.", "zero_of_the_shifts": "The blank only adds HfO₂ to HfO₂, which should shift nothing, yet its vacuum step lies 0.21 ± 0.05 V from that of the stack with no layer, for an unknown cause. So the zero of these shifts is unsure by about that much, and those from the blank were mostly more negative than the measured ones. This layer's mean shift is negative from the blank and positive from the stack with no layer, so the calculation doesn't show which way it moves a threshold.", "threshold_shift_of_all_cells_V": {"mean": -0.13, "standard_error": 0.082, "cells": 127, "mean_from_the_stack_with_no_layer": 0.084}, "r2SCAN": {"vacuum_step_hafnia_less_silica_eV": -2.272, "slab_gap_eV": 3.474, "highest_filled_state_shares": {"O": 0.95, "Si": 0.04, "Hf": 0.0, "Y": 0.01, "Ta": 0.0}, "lowest_empty_state_shares": {"O": 0.42, "Si": 0.0, "Hf": 0.58, "Y": 0.0, "Ta": 0.0}, "threshold_shift_V": 0.892, "largest_force_left_eV_per_angstrom": 0.184, "dopants": {"Ta": {"effective_coordination_number": 4.7, "oxygen_bond_angstrom": 1.908, "share_of_its_oxygens_on_Si": 0.3, "share_of_its_oxygens_on_Hf": 0.7}, "Y": {"effective_coordination_number": 4.95, "oxygen_bond_angstrom": 2.235, "share_of_its_oxygens_on_Si": 0.64, "share_of_its_oxygens_on_Hf": 0.45}}, "Si_O_Si_bridges": 44, "oxygens_on_one_Si": 9, "O_O_bonds": 0}, "structure_from_the_learned_potentials": {"cell_angstrom": [10.5, 10.5, 28.0], "elements": "O O Si O O O O O O O Si O O O Si Si O O Si Si O O Si Si O O Si O Si Si O Si Si Si Si Si O Si Si O Si O Si O O O O O Si O O O O O O Si O O O O O O O Si O O Si O O O O O Hf O O Hf O O O O O Hf Hf Hf O Hf O O O O Hf O O O Hf O O Hf Hf O O O O O O O Hf O O O Hf Hf Hf O O O O O O O O Hf O O O Hf Hf Hf O Hf O Hf O O Hf O O O O Hf Hf Hf O O O O O O O Y O Ta Ta O O Y", "tags": "010111010010110100001001011111000111000000000101000011110111110111111000211212212211112222212211112211211212211121122121221121121222211211221221111111111111", "positions_angstrom": [[8.918, 8.432, 8.319], [2.41, 9.205, 12.255], [9.775, 1.052, 7.085], [7.877, 10.274, 9.884], [9.247, 8.478, 10.992], [5.945, 0.944, 11.374], [4.837, 8.443, 7.917], [8.183, 1.906, 14.614], [6.283, 1.078, 8.533], [0.777, 1.049, 6.498], [6.238, 7.808, 11.574], [5.702, 6.305, 5.488], [0.61, 0.205, 11.041], [4.983, 6.256, 9.844], [7.134, 6.383, 6.36], [8.923, 8.894, 12.543], [3.78, 4.45, 5.233], [2.109, 9.531, 5.373], [1.842, 8.138, 6.214], [5.511, 2.351, 7.887], [7.374, 8.228, 12.691], [2.535, 3.349, 7.187], [4.111, 5.93, 5.884], [8.976, 3.378, 10.306], [6.579, 3.515, 7.664], [2.536, 7.082, 10.65], [0.515, 1.345, 9.885], [3.695, 5.049, 11.744], [8.224, 0.285, 14.653], [8.266, 8.756, 9.737], [4.159, 5.885, 7.508], [8.142, 3.76, 7.386], [2.794, 3.078, 8.756], [10.322, 4.64, 12.552], [2.4, 5.442, 10.845], [1.025, 9.993, 12.48], [8.94, 2.442, 6.786], [2.239, 0.499, 6.071], [9.228, 8.556, 6.728], [8.087, 7.658, 5.959], [5.133, 6.892, 8.351], [8.111, 5.044, 6.361], [3.501, 2.99, 5.922], [4.367, 2.756, 8.956], [4.866, 2.257, 6.413], [10.449, 2.734, 10.466], [2.849, 6.98, 5.565], [6.019, 3.934, 11.113], [3.508, 9.333, 8.246], [3.264, 0.193, 7.352], [6.653, 6.576, 7.903], [2.259, 8.384, 7.783], [6.896, 7.944, 10.11], [1.052, 5.087, 11.619], [10.172, 2.592, 16.393], [3.251, 8.492, 11.094], [0.204, 7.961, 6.271], [2.412, 4.476, 9.526], [7.903, 2.206, 10.517], [6.05, 6.278, 12.14], [4.768, 8.423, 11.684], [0.227, 3.453, 13.598], [8.663, 4.085, 8.897], [6.86, 0.989, 10.092], [3.357, 9.514, 9.828], [8.98, 4.314, 11.635], [5.19, 5.248, 11.141], [1.96, 1.789, 9.3], [4.723, 5.443, 14.765], [9.102, 10.183, 6.476], [2.8, 1.732, 5.14], [9.939, 0.973, 8.705], [10.322, 8.108, 22.433], [0.064, 7.656, 16.854], [6.355, 9.421, 17.485], [6.822, 2.86, 22.436], [1.298, 8.52, 18.854], [1.575, 4.153, 22.807], [3.322, 1.384, 21.046], [7.562, 4.475, 14.223], [10.32, 9.359, 20.85], [3.322, 2.858, 22.434], [3.454, 6.8, 15.566], [10.402, 6.972, 18.761], [9.92, 5.951, 13.372], [10.195, 2.52, 18.392], [8.572, 1.714, 22.86], [3.322, 6.635, 21.048], [6.823, 6.634, 21.047], [8.57, 9.403, 22.808], [8.572, 5.522, 21.335], [8.636, 5.834, 19.262], [10.323, 6.637, 21.044], [1.571, 1.712, 22.858], [0.927, 2.097, 14.867], [8.462, 3.445, 18.109], [2.628, 2.715, 15.579], [10.24, 9.73, 17.399], [3.322, 8.109, 22.435], [5.071, 1.712, 22.859], [3.72, 0.09, 18.674], [6.801, 6.534, 17.531], [10.321, 1.386, 21.047], [1.163, 0.61, 13.618], [1.26, 0.447, 16.778], [5.072, 6.962, 22.86], [6.916, 4.792, 18.478], [6.821, 9.358, 20.851], [10.321, 4.11, 20.853], [8.585, 10.401, 13.098], [6.918, 8.048, 18.779], [8.327, 3.591, 15.8], [6.823, 8.107, 22.435], [9.603, 5.216, 16.061], [5.242, 2.618, 14.23], [5.068, 4.153, 22.808], [8.568, 4.154, 22.81], [3.266, 5.396, 16.966], [6.822, 1.385, 21.048], [8.637, 7.663, 14.849], [8.574, 6.962, 22.86], [5.072, 0.272, 21.335], [6.468, 3.944, 16.654], [1.744, 2.733, 18.559], [3.322, 4.109, 20.85], [3.34, 8.674, 18.811], [2.982, 1.35, 17.337], [1.57, 0.273, 21.332], [4.219, 2.933, 17.659], [5.072, 5.523, 21.335], [5.071, 9.403, 22.808], [8.57, 0.274, 21.335], [6.821, 4.108, 20.852], [5.034, 5.054, 19.243], [3.161, 4.364, 18.656], [1.57, 9.403, 22.806], [5.097, 7.997, 14.804], [4.176, 0.464, 15.934], [3.322, 9.357, 20.85], [10.322, 2.858, 22.436], [4.593, 3.653, 15.65], [1.571, 5.523, 21.335], [1.57, 6.962, 22.86], [1.658, 6.849, 14.819], [1.469, 5.606, 19.185], [10.488, 8.825, 13.046], [8.957, 8.499, 18.667], [6.722, 10.244, 14.904], [9.596, 0.695, 18.642], [6.792, 6.476, 14.336], [5.031, 7.875, 19.391], [10.207, 6.699, 15.116], [5.315, 9.531, 15.93], [3.707, 8.384, 16.846], [9.244, 10.254, 15.782], [6.677, 2.622, 12.693]]}, "structure_after_r2SCAN": {"cell_angstrom": [10.5, 10.5, 28.0], "elements": "O O Si O O O O O O O Si O O O Si Si O O Si Si O O Si Si O O Si O Si Si O Si Si Si Si Si O Si Si O Si O Si O O O O O Si O O O O O O Si O O O O O O O Si O O Si O O O O O Hf O O Hf O O O O O Hf Hf Hf O Hf O O O O Hf O O O Hf O O Hf Hf O O O O O O O Hf O O O Hf Hf Hf O O O O O O O O Hf O O O Hf Hf Hf O Hf O Hf O O Hf O O O O Hf Hf Hf O O O O O O O Y O Ta Ta O O Y", "tags": "010111010010110100001001011111000111000000000101000011110111110111111000211212212211112222212211112211211212211121122121221121121222211211221221111111111111", "positions_angstrom": [[8.918, 8.432, 8.319], [2.304, 9.277, 12.253], [9.775, 1.052, 7.085], [7.967, 10.329, 9.888], [9.081, 8.453, 11.164], [5.889, 0.905, 11.303], [4.837, 8.443, 7.917], [8.072, 2.296, 14.444], [6.283, 1.078, 8.533], [0.777, 1.049, 6.498], [6.09, 7.978, 11.451], [5.702, 6.305, 5.488], [0.542, 0.232, 11.021], [4.912, 6.315, 9.836], [7.134, 6.383, 6.36], [8.722, 8.981, 12.736], [3.78, 4.45, 5.233], [2.109, 9.531, 5.373], [1.842, 8.138, 6.214], [5.511, 2.351, 7.887], [7.019, 8.619, 12.596], [2.535, 3.349, 7.187], [4.111, 5.93, 5.884], [8.923, 3.407, 10.317], [6.579, 3.515, 7.664], [2.378, 7.155, 10.564], [0.478, 1.383, 9.889], [3.618, 5.234, 11.764], [8.059, 0.673, 14.516], [8.279, 8.776, 9.78], [4.159, 5.885, 7.508], [8.142, 3.76, 7.386], [2.794, 3.078, 8.756], [10.219, 4.811, 12.451], [2.342, 5.514, 10.788], [0.947, 10.126, 12.488], [8.94, 2.442, 6.786], [2.239, 0.499, 6.071], [9.228, 8.556, 6.728], [8.087, 7.658, 5.959], [5.133, 6.892, 8.351], [8.111, 5.044, 6.361], [3.501, 2.99, 5.922], [4.367, 2.756, 8.956], [4.866, 2.257, 6.413], [10.374, 2.738, 10.512], [2.849, 6.98, 5.565], [5.882, 4.016, 11.109], [3.508, 9.333, 8.246], [3.264, 0.193, 7.352], [6.653, 6.576, 7.903], [2.259, 8.384, 7.783], [6.798, 8.087, 10.008], [0.984, 5.123, 11.522], [10.036, 3.055, 16.261], [3.075, 8.56, 11.041], [0.204, 7.961, 6.271], [2.442, 4.494, 9.52], [7.806, 2.271, 10.524], [6.042, 6.431, 12.049], [4.576, 8.429, 11.597], [0.038, 3.675, 13.563], [8.663, 4.085, 8.897], [6.872, 0.975, 10.069], [3.247, 9.592, 9.798], [8.898, 4.441, 11.558], [5.121, 5.369, 11.159], [1.924, 1.834, 9.321], [4.6, 5.854, 14.565], [9.102, 10.183, 6.476], [2.8, 1.732, 5.14], [9.939, 0.973, 8.705], [10.116, 8.745, 22.122], [-0.18, 8.229, 16.504], [6.183, 9.908, 17.278], [6.616, 3.498, 22.125], [1.07, 8.962, 18.562], [1.369, 4.791, 22.497], [3.116, 2.022, 20.735], [7.534, 4.925, 14.061], [10.115, 9.997, 20.539], [3.116, 3.496, 22.123], [3.365, 7.231, 15.358], [10.171, 7.383, 18.353], [9.915, 6.191, 13.206], [10.003, 3.01, 18.242], [8.366, 2.352, 22.549], [3.116, 7.273, 20.737], [6.617, 7.272, 20.737], [8.365, 10.041, 22.497], [8.367, 6.16, 21.024], [8.37, 6.407, 18.955], [10.117, 7.275, 20.733], [1.365, 2.35, 22.547], [0.792, 2.323, 14.782], [8.322, 3.984, 17.943], [2.461, 3.105, 15.408], [10.042, 10.216, 17.302], [3.116, 8.746, 22.124], [4.866, 2.35, 22.548], [3.612, 0.526, 18.428], [6.571, 7.036, 17.196], [10.116, 2.024, 20.736], [1.121, 0.822, 13.555], [1.054, 0.944, 16.65], [4.867, 7.6, 22.549], [6.698, 5.285, 18.175], [6.615, 9.996, 20.54], [10.115, 4.747, 20.542], [8.493, 10.616, 13.053], [6.733, 8.503, 18.53], [8.261, 4.047, 15.586], [6.618, 8.745, 22.124], [9.511, 5.804, 15.895], [5.075, 2.994, 14.09], [4.862, 4.791, 22.497], [8.363, 4.792, 22.499], [3.092, 5.794, 16.69], [6.616, 2.023, 20.737], [8.552, 8.126, 14.268], [8.369, 7.6, 22.549], [4.866, 0.91, 21.024], [6.341, 4.369, 16.405], [1.578, 3.181, 18.397], [3.116, 4.746, 20.539], [3.14, 9.116, 18.6], [2.834, 1.812, 17.161], [1.365, 0.911, 21.022], [4.076, 3.375, 17.482], [4.866, 6.161, 21.024], [4.866, 10.04, 22.497], [8.365, 0.911, 21.024], [6.616, 4.745, 20.541], [4.829, 5.592, 18.943], [2.962, 4.828, 18.397], [1.364, 10.041, 22.495], [4.975, 8.428, 14.664], [3.92, 0.873, 15.715], [3.116, 9.995, 20.54], [10.116, 3.496, 22.125], [4.426, 4.07, 15.453], [1.365, 6.161, 21.024], [1.365, 7.6, 22.549], [1.584, 7.217, 14.598], [1.282, 6.132, 18.876], [10.408, 9.028, 13.128], [8.774, 8.95, 18.446], [6.494, 10.771, 14.7], [9.285, 1.208, 18.488], [6.619, 6.839, 14.214], [4.85, 8.349, 19.176], [10.185, 7.184, 14.785], [5.123, 9.994, 15.739], [3.53, 8.807, 16.656], [9.006, 10.67, 15.707], [6.483, 2.605, 12.567]]}, "run_times": ["melt and quench of 2 cells with the learned potential PET-MAD, 64 runs (156 atoms): 2,221 to 5,518 s each on 4 vCPUs (AMD EPYC, Intel Xeon).", "r²SCAN relaxation, 127 runs (156 atoms): 96 to 543 s each on 16 vCPUs (AMD EPYC, Intel Xeon).", "HSE06 single point, 4 runs (156 atoms): 345 to 803 s each on 16 vCPUs (AMD EPYC, Intel Xeon)."]}